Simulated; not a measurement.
{"formula": "Cs2CaPuCl6", "space_group": "Fm-3m", "property": "refractive index and optical absorption", "method": {"name": "r²SCAN+rVV10 by independent particles, moved to HSE06's gap, without excitons, local fields, phonons or spin–orbit coupling", "program": "dft", "known_error": "In our test on PbTe, whose gap spin–orbit coupling nearly closes, this method falsely made it a solar cell of 28% efficiency."}, "notes": ["Spin–orbit coupling, which is left out, splits a partly filled f shell, and may change the gap and this spectrum markedly.", "The onsets share the error of HSE06's gap. We have no test on such magnets, and in our tests on four magnetic dioxides of actinides HSE06 missed the measured gap by 0.3 eV on average.", "The remaining notes are on the crystal's structure and ground state.", "A partly filled 5f shell has several states in r²SCAN, and a calculation can end in one that is up to 0.1 eV per atom above the lowest, with another gap and another ranking of the magnetic orders. In our tests, r²SCAN put plutonium's dihalides, Pu₂Cl₅ and Pu₂Br₅ 50 to 150 meV per atom below mixtures of the metal and the trihalide. That is doubtful, since a study of the phase diagram of Pu and PuCl₃ found no lower chloride (Los Alamos report LADC-5728).", "r²SCAN puts the filled 5f levels of plutonium too high and the empty ones too low, so the real gap may be much wider than r²SCAN's, as it was by 1.5 to 2 eV in our tests of three dioxides.", "The ground state's two gaps alone don't show whether spin–orbit coupling has inverted the bands.", "With spin–orbit coupling a gap in r²SCAN+rVV10 is usually too narrow, unless the bands are inverted, so it needn't be nearer the real one than the gap without.", "r²SCAN+rVV10 can choose the wrong magnetic order, or give one to a crystal that really has none."], "caution": "Some of these results are doubtful; see the notes after them.", "structure": {"cell": {"a": 10.955}, "sites": [["Cs", "8c", 0.25, 0.25, 0.25], ["Ca", "4a", 0, 0, 0], ["Pu", "4b", 0.5, 0.5, 0.5], ["Cl", "24e", 0.2446, 0, 0]], "relaxed_in": "r²SCAN+rVV10", "starting_structure": "a calculated one from the Alexandria database"}, "values": {"refractive_index_at_long_wavelengths": 1.8, "electronic_permittivity": 3.23, "refractive_index_at_589_nm": 1.81, "abbe_number": null, "onset_of_direct_absorption_at_1_per_μm_eV": 1.58, "onset_above_band_gap_eV": 0.03, "onset_of_direct_absorption_at_10_per_μm_eV": 3.24, "direct_absorption_at_589_nm_per_μm": 3.8, "efficiency_of_an_ideal_solar_cell_0.5_μm_thick_by_direct_absorption_percent": 29.8}, "ground_state": {"method": "r²SCAN+rVV10", "program": "dft", "energy_above_hull_meV_per_atom": 29, "magnetic_order": "ferromagnetic"}, "notes_on_the_results": {"notes": ["Spin–orbit coupling takes much of r²SCAN+rVV10's gap, so this spectrum, which lacks it, may be far from the real one.", "Every transition is moved up by 1.12 eV, which makes the least direct gap 1.55 eV, as in HSE06. That is also its band gap.", "The transition across r²SCAN+rVV10's least direct gap, at Γ, is weak: its Kane energy 2|p|²/m is 0.09 eV, as a mean over polarisations. Several states lie at each end, and the Kane energy is summed over those at one end. No transition at that point up to 3.0 eV higher has a mean Kane energy of 1 eV.", "The polarisations' onsets lie close together: their spread, from where one reaches 1 per μm to where all do, is 0.03 eV.", "Up to 9 eV, the mean ε₂, smoothed by 0.1 eV, has peaks of 1.2 at 1.8 eV, 1.1 at 2.4 eV, 0.59 at 3.9 eV and 4.7 at 8.9 eV.", "Light of 589 nm lies above the direct gap, so the index there is the real part of a complex one, which we haven't tested and which can change fast with the wavelength. The mean index doesn't rise from 656 nm to 486, where it is 1.68 and 1.65, so it has no Abbe number.", "Sunlight (AM1.5G) offers 27.3 mA/cm² above the band gap of 1.55 eV, of which a film 500 nm thick on a mirror, with no reflection at its front, absorbs 25.9. With only the radiative loss of a perfect absorber with that gap, a film's efficiency would be 29.8%. That is as uncertain as the absorption near the edge.", "The shift exceeds the gap that it corrects, so the strength of the absorption near the edge is uncertain. Where that absorption is strong, the index is uncertain too, even at long wavelengths. In a magnet one shift for all transitions is crude, and those within an ion's own shell, which colour many such crystals, are missing. Its magnetic order, with its orbitals, has less symmetry than the given structure, and so adds to any difference between polarisations. Domains, or warmth, would average that part out. With Pu, spin–orbit coupling could lower the edge by anything from almost nothing to about 1.2 eV, and no value from this spectrum is corrected for that. If p, d or f levels of Pu form a band edge, spin–orbit coupling mixes them, which can brighten a weak or forbidden transition, though not one that parity forbids. r²SCAN+rVV10 misplaces the f levels of Pu, so the transitions from or to them are unreliable.", "The order of its spins splits polarisations that the given structure makes alike, so the spread of the onsets is unsure, and the birefringence may owe something to that order.", "The remaining notes are on the crystal's structure and ground state.", "The ground state's moments on plutonium are the spins alone, without the orbital moments that spin–orbit coupling brings. The real moments on plutonium, and their order, may be quite different, or they may vanish.", "A distortion to a lower symmetry strains the crystal by up to 0.3% and shifts atoms by up to 0.02 Å, which is averaged out in the structure that is given."]}, "run_times": {"this_property": ["HSE06 single point with band energies, 2 runs (10 atoms, 3×3×3 k-mesh, bands at 4 k-points, spin-polarised): 2.2 to 3.2 min each on 16 vCPUs (Intel Xeon).", "PBEsol+U single point, 2 runs (10 atoms, 2×2×2 k-mesh, spin-polarised): 6 s each on 4 vCPUs (Intel Xeon).", "PBEsol+U search for the lowest filling of the orbitals (10 atoms, 2×2×2 k-mesh, spin-polarised, light settings): 22 s on 4 vCPUs (Intel Xeon).", "r²SCAN+rVV10 single point with independent-particle optics, 2 runs (10 atoms, 5×5×5 k-mesh, spin-polarised): 25 s (1 k-point for the optics, 31 empty bands) and 3.9 min (74 empty bands, k·p interpolation between the k-points) on 16 vCPUs (Intel Xeon).", "Together these used 2.6 vCPU-hours."]}}